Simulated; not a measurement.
{"fragment": "CH2CH2OH", "formula": "C2H5O", "covered_by": "CO*, 8 in the cell, or 7.8 a nm²", "face": "Ir(111)", "about": "Part of a network of reactions for the thermal atomic layer deposition of Ir on itself. The slab was cut from the crystal at rev-vdW-DF2's lattice (a = 3.859 Å), and is 11.1 Å thick, with its lowest 67% of atoms held. In rev-vdW-DF2's tests of this slab with Cl, CO and an adatom, a finer k-mesh than the energies' moved an energy of adsorption by up to 0.02 eV (1.0%), a wider cell (where the site was the same) by 0.05 eV (2.3%), and more held layers by 0.06 eV (2.9%), where the percentages are of those energies' mean size.", "method": "Plane-wave PAW DFT in our DFT code. rev-vdW-DF2 made the structures and vibrations, from starts that learned potentials proposed, and r²SCAN+rVV10, optB88-vdW and RPBE are single points on those structures. optB88-vdW is close kin to rev-vdW-DF2, so their agreement shows little. RPBE has no dispersion, so it binds large fragments too weakly, to the slab and to each other. A star marks what is adsorbed. Energies are electronic, with no zero-point energy unless they say so. PET-MAD ran with D3 dispersion. The slab is Ir96, with its lowest 64 atoms held, in a cell of 1.03 nm² by 27.5 Å, with a dipole correction. Its k-mesh is 2×2 shifted for structures and 3×3 shifted for energies, which are extrapolated from a Gaussian smearing of 0.2 eV. Each energy had a search for lower electronic states. rev-vdW-DF2's also tested for a magnet, and the other methods have spin only where it found one. In a bond or a structure the slab's atoms are marked (s) and the layer's (l), and z is from the slab's highest atom under the layer alone. Atoms count as bonded within 1.22 times the sum of their covalent radii plus 0.1 Å, and hollows of different stacking aren't told apart. Wavenumbers are with the slab held still, so by the reduced mass the stretch of a bond to one of its atoms is too low, by up to about half where that atom is much the lighter. The layer is held still too, so the stretch of a heavy atom's bond to one of its light atoms can be several times too low. The layer's copies are spectators, and whatever the equation names is added to them. Every structure has that same count, which stay whole on the slab but are arranged anew, and its energy is taken against the layer alone, as its own search arranged it, which needn't be the lowest way. What is added can squeeze the spectators into the rest of a small cell, which can cost more than on a wide face at this coverage. Only a metal atom that is added, bare or in a complex, may bond to spectators, and not if one of its ligands is their like. Any other bond to one counts as another species, and so as another step. Whether such a layer would form, or last at a process's temperature, isn't tested here.", "the_layer_alone_in_rev-vdW-DF2": {"copies_by_their_bonds": {"C to 1 Ir": 8}}, "known_errors": ["Against 9 binding energies of H, O and small molecules on Ru, Rh and Ir, derived from measurements, the mean absolute error was 0.33 eV (29% of the mean size) in rev-vdW-DF2, 0.49 (43%) in r²SCAN+rVV10, 0.33 (29%) in optB88-vdW and 0.29 (25%) in RPBE. In rev-vdW-DF2, all of them were too strong. RPBE's error is mostly that of NH₃ and two alkanes, which it binds too weakly or not at all. In rev-vdW-DF2, 7 differences between them of over 0.2 eV (0.61 on average) were 25% off, and 100% had the right sign. So rev-vdW-DF2 missed our pass mark (0.2 eV and 25%, with differences under 50% off and 85% right in sign). Trends between faces are barely tested. No measured case had a halogen, a precursor or a large ligand, or was on Mo or a compound.", "That check is of clean faces. Among spectators only two values were checked, water's binding among O on Ru and CO's barrier to burning among O on Rh (with 0.44 of a layer, against the measured 0.5), and the mean absolute error was 0.18 eV (20% of the mean size) in rev-vdW-DF2, 0.33 (37%) in r²SCAN+rVV10, 0.18 (21%) in optB88-vdW and 0.27 (30%) in RPBE. These are too few for a pass.", "A lower arrangement may exist. A fragment that is no step's reactant has seldom had such a start.", "Of 161 random states and tops on covered faces, a search twice as long from another seed found one lower by over 0.1 eV for 29 (18%), by 1.12 eV at most, and only a higher one for 25. It found one for 1 of the 2 that had none.", "In 14 random cases with no spin in the narrower cells, VASP's r²SCAN+rVV10 gave the saddles' heights over their two ends within 0.008 eV of this program's on average (1.0% of their mean size), and 0.04 eV at worst."], "search": "The learned potential PET-MAD relaxed 72 starts, and then 32 changes to the lowest. Some were set aside, as it broke up (3 starts); it bonded to a spectator (1 start). Another learned potential relaxed the lowest again. DFT relaxed 3 of the proposed structures.", "reaction": "2 CH4(g) + H2O(g) → CH2CH2OH* + 2.5 H2(g)", "its_energy_eV": {"covered": {"rev-vdW-DF2": 1.87, "r²SCAN+rVV10": 1.76, "optB88-vdW": 1.84, "RPBE": 3.77, "range": "2.01 eV, 87% of their mean size (0.11 eV without RPBE)", "signs": "agree"}, "clean": {"rev-vdW-DF2": 1.15, "r²SCAN+rVV10": 1.1, "optB88-vdW": 1.13, "RPBE": 2.41}}, "rise_from_the_clean_face_eV": {"rev-vdW-DF2": 0.72, "r²SCAN+rVV10": 0.65, "optB88-vdW": 0.71, "RPBE": 1.37, "range": "0.72 eV, 83% of their mean size (0.07 eV without RPBE)", "signs": "agree"}, "in_rev-vdW-DF2": {"bonded": "C to 1 Ir; O to 1 Ir", "bonded_on_the_clean_face": "C to 1 Ir; O to 1 Ir", "bonds_to_the_slab_Å": {"C1–Ir(s)": [2.14], "O7–Ir(s)": [2.26]}, "own_bonds_Å": {"C1–H2": 1.1, "C1–H3": 1.1, "C1–C4": 1.5, "C4–H5": 1.1, "C4–H6": 1.1, "C4–O7": 1.46, "O7–H8": 0.98}, "bader_charge_e": -0.03, "bader_charges_e": {"C1": -0.11, "H2": -0.0, "H3": 0.03, "C4": 0.44, "H5": 0.04, "H6": 0.03, "O7": -1.04, "H8": 0.58}, "work_function_eV": {"the_layer_alone": 6.23, "with_it": 5.67}, "wavenumbers_cm-1": "153 177 206 240 276 429 457 499 715 885 904 1020 1097 1129 1217 1311 1350 1407 1413 2917 2923 2968 3042 3587", "to_the_nearest_spectators_Å": ["H8–C(l) 2.20", "H3–C(l) 2.49", "H2–C(l) 2.50"], "structure_Å": "C1 0.00 0.00 1.99; H2 0.25 -1.05 2.22; H3 -0.95 0.21 2.50; C4 1.08 0.85 2.59; H5 1.15 0.74 3.69; H6 0.97 1.92 2.37; O7 2.38 0.48 2.05; H8 2.71 -0.31 2.53; Ir(s) -0.25 0.21 -0.12; Ir(s) 2.44 0.26 -0.21; C(l) 4.06 -1.88 1.78; C(l) -3.32 -0.07 1.78; C(l) -1.67 -2.59 1.76"}, "run_times": ["a search for a fragment's layers with the learned potential PET-MAD (136 atoms): 3,047 s on 16 vCPUs (AMD EPYC).", "anneals by molecular dynamics, and relaxations with a learned potential, and not DFT (112 atoms): 83 s on one shared H100.", "relaxations with a learned potential, and not DFT, 2 runs (112 to 120 atoms): 2 s each on one shared H100.", "rev-vdW-DF2 relaxation of a slab in our DFT code, 8 runs (112 to 120 atoms): 79 to 198 s each on 16 vCPUs (AMD EPYC, Intel Xeon).", "rev-vdW-DF2 single point on a slab in our DFT code, with a search for lower electronic states, 3 runs (112 to 120 atoms): 47 to 647 s each on 16 vCPUs (AMD EPYC, Intel Xeon).", "a search for a fragment's poses with the learned potential PET-MAD (104 atoms): 1,037 s on 16 vCPUs (AMD EPYC).", "a search for a fragment's poses among spectators with the learned potential PET-MAD (120 atoms): 601 s on 16 vCPUs (AMD EPYC).", "r²SCAN+rVV10 single point on a slab in our DFT code, with a search for lower electronic states, 2 runs (112 to 120 atoms): 309 to 358 s each on 16 vCPUs (AMD EPYC).", "optB88-vdW single point on a slab in our DFT code, with a search for lower electronic states, 2 runs (112 to 120 atoms): 72 to 131 s each on 16 vCPUs (AMD EPYC).", "RPBE single point on a slab in our DFT code, with a search for lower electronic states, 2 runs (112 to 120 atoms): 49 to 278 s each on 16 vCPUs (AMD EPYC, Intel Xeon).", "rev-vdW-DF2 force constants of an adsorbate by finite differences in our DFT code, 2 runs (120 atoms): 1,122 to 1,497 s each on 16 vCPUs (Intel Xeon)."]}